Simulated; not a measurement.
{"formula": "Lu2Ge2O7", "space_group": "P4_12_12", "property": "orbital make-up of the electronic states", "method": {"name": "r²SCAN, with Löwdin's projections of the states", "program": "our DFT code", "known_error": "In our tests on 61 crystals, our DFT code and VASP agreed within 0.05 eV on a centre and 1 point on a share nine times in ten, but another choice of orbitals often changes a share by 10 to 60% of itself, and typically moves a centre by 0.1 eV, or by 0.3 for an early metal's d and 0.7 for a metal's p."}, "notes": ["Our DFT code projects the states on free atoms' orbitals, made orthogonal by Löwdin's method, and our own script averages over energy, so counts and shares are approximate.", "A shell's centre is the mean energy of the middle 80% of its filled states, over all its element's atoms, and its marks are the means around their 10% and 90% points. Its count includes its share of the bonds, so a formally empty shell has one too.", "What a shell has below the lowest energy that is counted, as in the 2s bands of N, O and F, is left out, so its count can be short.", "Energies are from the valence-band top, and states are counted down to −12 eV, or −17 for Ge 4s. A shell may have gaps between its marks, so its centre is a mean and needn't be a level. Weight in a distant band can pull a mark far out, and the centre too.", "The shares of the highest filled and the lowest empty state are means over any states that are degenerate with them. Those within 0.3 eV can differ, since a flatter band nearby can outweigh that state.", "The d shell of Lu is wide enough to take in part of the neighbours' states, so its weight in the filled states can be too high.", "r²SCAN puts Lu's filled 4f levels too high, so their centre is too shallow, and their share of the highest filled states can be too high.", "These states are calculated without spin–orbit coupling, which would split Lu 4f.", "The remaining notes are on the crystal's structure and ground state.", "A real form can lie above another if it is made at high pressure or temperature. DFT can also misrank two forms, as r²SCAN puts rutile above anatase, and hcp Co above bcc.", "The gap in r²SCAN is typically 20 to 30% too narrow, by our tests."], "caution": "Some of these results are doubtful; see the notes after them.", "values": {"filled_shells": {"Lu 5d": {"electrons_per_atom": 1.1, "centre_eV": -2.57, "lower_mark_eV": -4.8, "upper_mark_eV": -0.8}, "Lu 4f": {"electrons_per_atom": 14.0, "centre_eV": -1.34, "lower_mark_eV": -1.8, "upper_mark_eV": -0.8}, "Ge 4s": {"electrons_per_atom": 0.5, "centre_eV": -6.78, "lower_mark_eV": -7.6, "upper_mark_eV": -4.6}, "Ge 4p": {"electrons_per_atom": 1.0, "centre_eV": -3.73, "lower_mark_eV": -4.9, "upper_mark_eV": -1.9}, "O 2p": {"electrons_per_atom": 5.0, "centre_eV": -2.03, "lower_mark_eV": -4.9, "upper_mark_eV": -0.3}}, "shares_within_0.3_eV_of_the_valence_band_top_percent": {"O 2p": 83, "Lu 4f": 14, "Lu 5d": 2, "the rest": 2}, "shares_within_0.3_eV_of_the_conduction_band_bottom_percent": {"Ge 4s": 28, "O 2p": 12, "Lu 5d": 2, "Ge 4p": 2, "the rest": 55}, "shares_of_the_highest_filled_state_percent": {"O 2p": 85, "Lu 4f": 11, "Lu 5d": 2, "the rest": 1}, "shares_of_the_lowest_empty_state_percent": {"Ge 4s": 27, "O 2p": 10, "Lu 5d": 2, "Ge 4p": 1, "the rest": 60}}, "structure": {"cell": {"a": 6.726, "c": 12.235}, "sites": [["Lu", "8b", 0.1271, 0.3559, 0.1143], ["Ge", "8b", 0.101, 0.1496, 0.6322], ["O", "4a", 0.8045, 0.8045, 0], ["O", "8b", 0.0362, 0.0783, 0.871], ["O", "8b", 0.0646, 0.6624, 0.1793], ["O", "8b", 0.1429, 0.3216, 0.2938]], "relaxed_in": "r²SCAN", "starting_structure": "a calculated one from the Materials Project"}, "ground_state": {"method": "r²SCAN", "program": "our DFT code", "energy_above_hull_meV_per_atom": 18, "magnetic_order": "none"}, "notes_on_the_results": {"notes": ["The rest of the states lies in shells that aren't named, such as most elements' outer s, or in no orbital, as between the atoms. At the conduction-band bottom it is so large that the named shells are a poor description. Most metals' empty p shells aren't projected on, so their neighbours' counts and shares take in part of that weight.", "The remaining notes are on the crystal's structure and ground state.", "The crystal lies 18 meV per atom above another structure of this formula, one built by analogy with a form of Ho₂Ge₂O₇, in space group Fd-3m."]}, "run_times": {"this_property": ["Our DFT code, r²SCAN single point with density of states (44 atoms, 48 k-points, 405-point k-mesh for the density of states): 2.9 min on 16 vCPUs (AMD EPYC)."]}}